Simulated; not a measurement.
{"formula": "Ba8SbAs3Br4", "space_group": "R-3m", "property": "electric field gradients and quadrupole couplings", "method": {"name": "r²SCAN+rVV10", "program": "dft", "known_error": "In our tests on 74 crystals, 83 quadrupole couplings of various elements lay typically 10% from the measured ones, and within 25% four times in five, though small ones can be far off."}, "notes": ["The gradients are for atoms at rest. Vzz is the tensor's principal value of largest size. A coupling is the size of eQVzz/h, for the isotope's tabulated quadrupole moment Q (Stone, IAEA, INDC(NDS)-0833, 2021). A site's number counts its element's sites in the structure's order.", "Spin–orbit coupling is left out, which can move the gradients at and beside Sb. In our tests it moved some heavy elements' by next to nothing, and Bi's in Bi₂Se₃ by over half.", "The remaining notes are on the crystal's structure and ground state.", "The gap in r²SCAN+rVV10 is typically 20 to 30% too narrow, by our tests.", "With spin–orbit coupling a gap in r²SCAN+rVV10 is usually too narrow, so it needn't be nearer the real one than the gap without."], "structure": {"cell": {"a": 9.641, "c": 23.248}, "sites": [["Ba", "6c", 0, 0, 0.2597], ["Ba", "18h", 0.1622, 0.8378, 0.5918], ["Sb", "3a", 0, 0, 0], ["As", "9e", 0.5, 0, 0], ["Br", "3b", 0, 0, 0.5], ["Br", "9d", 0.5, 0, 0.5]], "relaxed_in": "r²SCAN+rVV10", "starting_structure": "a calculated one from the Alexandria database"}, "values": {"sites": {"Ba1": {"Vzz_1e21_V_per_m2": 4.66, "asymmetry": 0.0, "isotope": "137Ba", "quadrupole_coupling_size_MHz": 26.6, "highest_NQR_line_MHz": 13.3}, "Ba2": {"Vzz_1e21_V_per_m2": 4.57, "asymmetry": 0.11, "isotope": "137Ba", "quadrupole_coupling_size_MHz": 26.1, "highest_NQR_line_MHz": 13.1}, "Sb": {"Vzz_1e21_V_per_m2": 5.2, "asymmetry": 0.0, "isotope": "121Sb", "quadrupole_coupling_size_MHz": 68.3, "highest_NQR_line_MHz": 20.5}, "As": {"Vzz_1e21_V_per_m2": 3.27, "asymmetry": 0.31, "isotope": "75As", "quadrupole_coupling_size_MHz": 24.6, "highest_NQR_line_MHz": 12.5}, "Br1": {"Vzz_1e21_V_per_m2": -2.31, "asymmetry": 0.0, "Vzz_axis": "along c", "isotope": "79Br", "quadrupole_coupling_size_MHz": 17.2, "highest_NQR_line_MHz": 8.62}, "Br2": {"Vzz_1e21_V_per_m2": -3.44, "asymmetry": 0.4, "Vzz_axis": "at 60° to its shortest bond (to Ba)", "isotope": "79Br", "quadrupole_coupling_size_MHz": 25.7, "highest_NQR_line_MHz": 13.2}}}, "ground_state": {"method": "r²SCAN+rVV10", "program": "dft", "energy_above_hull_meV_per_atom": 14, "magnetic_order": "none"}, "notes_on_the_results": {"notes": ["By Löwdin's projections, Br1's p orbital along the axis of Vzz holds 1.80 electrons, and the two across it 1.81 each on average; Br2's p orbital along the axis of Vzz holds 1.82 electrons, and the two across it 1.81 each on average. These counts move charge from anions to cations, so they compare only between sites with like neighbours, and to about 0.03 electron. In our tests an imbalance of under 0.2 electron followed the gradient poorly."]}, "run_times": {"this_property": ["r²SCAN+rVV10 single point with electric field gradients (16 atoms, 4×4×4 k-mesh): 55 s on 4 vCPUs (Intel Xeon).", "r²SCAN+rVV10 single point (16 atoms, 4×4×4 k-mesh): 73 s on 4 vCPUs (Intel Xeon).", "Together these used 8.5 vCPU-minutes."]}}